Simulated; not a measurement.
{"property": "adsorption energy", "adsorbate": "TiCl4", "adsorbate_name": "titanium tetrachloride", "adsorbate_formula": "Cl4Ti", "surface": "W(110), with half a layer of O in threefold hollows (2×1)", "series": ["Adsorption of compounds of Ti on W(110), with half a layer of O in threefold hollows (2×1), changing the ligands", "Adsorption of the compounds MCl4 on W(110), with half a layer of O in threefold hollows (2×1), changing the central atom M", "Adsorption of TiCl4 on metals with adsorbed O, changing the metal, with its usual cover of O"], "definition": "The energy of the slab with one adsorbate, less those of the relaxed clean slab and the free adsorbate, so that a negative one means binding. It has no zero-point, thermal or spin–orbit term.", "method": "Plane-wave PAW DFT, with a dipole correction and Gaussian smearing of 0.2 eV, extrapolated to none. r²SCAN+rVV10 relaxed the slabs at a cutoff of 570 eV with a Γ-centred 3×3 mesh. rev-vdW-DF2 and vdW-DF2 each relaxed the lowest structure and its references again, with no search of its own (so a looser form may be lower in it) and with the slab scaled to its own lattice, at 510 eV (570 for vdW-DF2). The free adsorbate is in a box, at Γ with 0.01 eV of smearing. The DFT code's cutoffs are the middle of a smooth edge, and its single points have its search for lower electronic states. The slab's runs have no spin, and that with the adsorbate was tested for a magnetic state.", "slab": "The slab was cut from the bulk crystal, with 4 atomic layers. The lowest 2 are held at the bulk's places. Its cell has 64 W and 8 O, and one adsorbate on one side, which is 0.88 per nm².", "search": "The learned potential PET-MAD with D3 and another learned potential proposed poses from 208 starts and 48 further moves. DFT took a few steps in 16 trials, and went on to relax 4. The search was for the whole molecule, and didn't look for its reactions, whose products may lie much lower. Starts were put in contact, so a barrier may lie between the gas and a structure here.", "known_errors": "This sort of face wasn't checked against measurements. On others r²SCAN+rVV10 mostly bound small adsorbates too strongly, with mean errors of 23% for atoms, radicals and CO on bare metals, 31% for other molecules there and 41% on bare conducting compounds. Against the RPA on its own structures, on Cu, Ru, Mo and TiN, r²SCAN+rVV10 bound molecules more strongly by 0.42 eV on average (44%, in 38 cases), and atoms and radicals by 0.45 eV (12%, in 17). rev-vdW-DF2 did so by 21% and 13%. In 70 random cases, two searches that were at least as thorough as this one differed by over 0.05 eV in five (by up to 1.2 eV, or about 50%), and in a sixth only one of them found a minimum with the molecule whole. So a lower structure is missed in a few per cent or more. In 25 cases, 1.3 to 2 times the area moved the energy by 0.02 eV on average (1%), and 0.19 at most. On ten metallic faces two more held layers moved CO's and O's energies by 0.06 eV on average (2%), and by 0.13 at most.", "doubts": ["Some of these results are doubtful; see the notes after them."], "adsorption_energy_eV": {"r²SCAN+rVV10": -1.64, "rev-vdW-DF2": -1.33, "vdW-DF2": null}, "why_null": {"vdW-DF2": "It didn't keep this form in that functional. It is split into Cl3Ti (bonded to the surface's O) and Cl (bonded to the surface's W). Within the adsorbate 1 Ti–Cl bond opened."}, "agreement": "The 2 functionals agree on the sign. They span 0.31 eV, or 19% of r²SCAN+rVV10's value.", "lower_product_from_another_start": {"about": "So in r²SCAN+rVV10 the whole adsorbate is at best metastable. The barrier to this wasn't calculated and may be high, and other products may lie lower.", "binding": "It is split into Cl3Ti (bonded to the surface's O and W) and Cl (bonded to the surface's W). Within the adsorbate 1 Ti–Cl bond opened.", "energy_from_the_same_zero_eV": {"r²SCAN+rVV10": -2.61, "rev-vdW-DF2": -2.21, "vdW-DF2": -1.1}}, "in_r²SCAN+rVV10": {"geometry": {"about": "A bond here is a distance within 0.4 Å of the sum of two covalent radii, or 0.3 Å with H.", "binding": "Its Ti is bonded to 2 O of the surface; 1 of its Cl is bonded to 3 W of the surface; 1 of its Cl is bonded to 1 W of the surface.", "bonds_to_the_surface": {"adsorbate Ti (which had bonds to 4 Cl) to surface O (which had bonds to 3 W)": {"ang": [2.06, 2.12], "bond_index_ICOBI": [0.41, 0.36]}, "adsorbate Cl (which had bonds to 1 Ti) to surface W (which had 1 O among its neighbours)": {"ang": [2.61, 2.62, 2.69], "bond_index_ICOBI": [0.28, 0.28, 0.25]}, "adsorbate Cl (which had bonds to 1 Ti) to surface W (which had 2 O among its neighbours)": {"ang": [2.97], "bond_index_ICOBI": [0.07]}}, "height_of_its_lowest_Cl_over_the_outermost_O_ang": 0.98, "its_most_changed_bonds_free_and_adsorbed_ang": {"Ti–Cl": [[2.172, 2.666], [2.172, 2.352], [2.172, 2.205], [2.172, 2.203]]}, "largest_move_in_the_slab_but_for_H_ang": {"O": 0.18}, "shortest_distance_to_its_periodic_images_ang": 6.63}, "parts_of_the_energy_eV": {"straining_the_slab": 0.6, "straining_the_adsorbate": 1.97, "joining_the_two_in_those_shapes": -4.21}, "rVV10's_term_within_the_whole_eV": -0.71, "bader_charges_e": {"net_on_the_adsorbate's_atoms": -0.15, "at_its_closest_bonds_before_and_after": {"adsorbate Ti (which had bonds to 4 Cl)": [2.03, 2.07], "surface O (which had bonds to 3 W)": [-1.14, -1.23], "surface W (which had 1 O among its neighbours)": [0.38, 0.4], "adsorbate Cl (which had bonds to 1 Ti)": [-0.51, -0.6]}}, "dipole_of_the_free_adsorbate_debye": 0.0, "work_function_clean_and_covered_eV": [5.13, 5.43], "d_band_centre_of_the_clean_site_from_the_fermi_level_eV": {"W": -0.18}, "vibrations": {"about": "Harmonic and unscaled. The slab is fixed but for atoms bonded to the adsorbate (unless 6.5 or more times as heavy as their partner), so some modes are partly the slab's. The zero-point change is with all of it fixed. The adsorbed list has only modes with over 12% of their kinetic energy on the adsorbate, so it may lack the Ti–O stretching against the surface, in which mostly the slab's lighter atom moves. Modes against the surface are rough, and those under 100 cm⁻¹ aren't listed.", "free_per_cm": [505, 502, 502, 384, 133, 133, 133, 113, 113], "adsorbed_per_cm": [459, 429, 427, 300, 224, 205, 199, 174, 169, 155, 153, 142, 135, 132, 129, 120, 116, 110, 100], "change_of_zero_point_energy_on_adsorption_eV": 0.01}, "structure": {"about": "In Å, from the slab's nearest atom, with z along the outward normal.", "cell_ang": [[10.951, 0.0, 0.0], [-3.65, 10.325, 0.0], [0.0, 0.0, 29.0]], "adsorbate": ["Ti -0.23 1.24 1.62", "Cl -1.11 2.70 3.02", "Cl -2.60 0.22 0.93", "Cl 0.14 -0.45 2.98", "Cl 1.97 1.99 1.30"], "nearest_atoms_of_the_slab": ["O 0.00 0.00 0.00", "O -0.89 2.48 0.03", "W -2.52 1.69 -1.22", "W -1.57 -0.92 -1.19", "W 3.00 1.69 -1.17", "O 4.51 2.56 -0.05", "W -4.22 -1.00 -1.24", "W 0.38 1.61 -1.32", "O -5.61 -0.06 -0.09", "W 2.11 4.32 -1.29", "W -5.12 1.60 -1.23", "O -4.69 -2.65 -0.07", "O 3.54 5.11 -0.08", "O 0.81 -2.63 -0.07"]}}, "as_the_other_functionals_relaxed_it": {"rev-vdW-DF2": {"lattice_longer_by_percent": 0.3, "bond_from_its_Ti_to_O_ang": 2.07}}, "orbital_levels_from_the_vacuum_eV": {"about": "An empty level within 1.2 eV of the vacuum is left out.", "r²SCAN+rVV10": {"free_adsorbate": {"highest_filled": -8.6, "lowest_empty": -4.53}}}, "notes_on_the_results": {"doubts": ["It counts as whole, but has 1 Ti–Cl bond stretched by over 18%, and so has gone part of the way to a reaction."]}, "runs_below": "They are those on the slab with its adsorbate, and any that ran out of memory. The references' had like inputs, and are left out with their warnings. The first steps were stopped after six on purpose, which the DFT code can call a failure.", "run_times": ["relaxations with a learned potential, and not DFT (77 atoms): 22 s on one shared H100.", "search for poses with the learned potential PET-MAD-S 1.6.0 and D3 (77 atoms): 586 s on 16 vCPUs (AMD EPYC).", "r²SCAN+rVV10 first steps from several poses in the DFT code, 5 runs (77 atoms): 929 to 1,795 s each on 8 vCPUs (AMD EPYC).", "r²SCAN+rVV10 relaxation, 4 runs (77 atoms): 198 to 1,148 s each on 8 vCPUs (AMD EPYC).", "r²SCAN+rVV10 forces at displaced structures, for vibrations, in the DFT code (77 atoms): 9,860 s on 8 vCPUs (AMD EPYC).", "r²SCAN+rVV10 single point, 2 runs (77 atoms): 695 to 3,122 s each on 16 vCPUs (Intel Xeon).", "run in the DFT code that needed more memory, 3 runs: 132 to 581 s each on 8 vCPUs (AMD EPYC, Intel Xeon).", "rev-vdW-DF2 relaxation, 2 runs (77 atoms): 227 to 323 s each on 8 vCPUs (AMD EPYC).", "rev-vdW-DF2 single point, 2 runs (77 atoms): 53 to 151 s each on 16 vCPUs (AMD EPYC, Intel Xeon).", "vdW-DF2 relaxation, 2 runs (77 atoms): 552 to 608 s each on 16 vCPUs (Intel Xeon).", "vdW-DF2 single point, 2 runs (77 atoms): 96 to 157 s each on 16 vCPUs (Intel Xeon)."]}